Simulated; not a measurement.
{"formula": "TiCrGe", "space_group": "Pnma", "property": "altermagnetism and spin splitting", "method": {"name": "r²SCAN", "program": "dft", "known_error": "Its classing of a given order agreed with a second analysis for all 137 antiferromagnets in our tests, so it is as sure as the calculated order and structure."}, "notes": ["In the calculated order, spins are opposed in all of the Cr–Cr pairs at 2.62 Å and in none at 3.57 Å. The real crystal's pattern can be another.", "The remaining notes are on the crystal's structure and ground state.", "r²SCAN puts the magnetic metals Cr, Fe and Co too low in energy beside many of their compounds, so one that has been made can seem unstable, most of all where that element is among its competing phases.", "r²SCAN can give a metal moments that are too large, or that the real one lacks, and can choose the wrong order.", "r²SCAN's large moments on Cr made several metals' volumes over 5% too large in our tests."], "values": {"is_altermagnet": false, "largest_spin_moment_within_a_sphere_μB": 2.64, "best_other_order_less_best_altermagnet_meV_per_magnetic_atom": -410}, "structure": {"cell": {"a": 6.527, "b": 3.566, "c": 7.83}, "sites": [["Ti", "4c", 0.0415, 0.25, 0.1697], ["Cr", "4c", 0.1288, 0.25, 0.5589], ["Ge", "4c", 0.2494, 0.25, 0.8611]], "relaxed_in": "r²SCAN", "starting_structure": "a calculated one from the Open Quantum Materials Database"}, "ground_state": {"method": "r²SCAN", "program": "dft", "energy_above_hull_meV_per_atom": 5, "magnetic_order": "antiferromagnetic"}, "notes_on_the_results": {"notes": ["It isn't an altermagnet, since an inversion takes one spin's atoms to the other's, which makes the two spins' bands the same at every k-point. Of the orders that were searched, the best altermagnet lies 410 meV per Cr higher. That compares the best order of each sort on the structure and k-points of the search's rougher runs, and so leaves out what each gains by relaxing."]}}